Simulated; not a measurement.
{"series": "ZrSSe (S–Zr–Se from the bottom) on one layer, antiparallel, on a common lattice", "what_changes": "the lower layer", "about": "These values are gathered from the members' own records, and the series may have further members that aren't given here. A pair of members is compared in the methods that have both. The methods disagree on it if two put it in opposite orders, each by more than any stated margin, and it's otherwise too close to tell if one is within that margin. Signs are counted likewise. A percentage is null where the mean size is within the margin. Agreement between methods doesn't show that they're right.", "quantities": [{"quantity": "the size of the change in the potential's step between the two hollow stackings, in mV", "methods_and_checks": ["Plane-wave PAW DFT in VASP, for free-standing layers with static nuclei, each in its method's own structure. Any values in HSE06 or the RPA are instead single points on the r²SCAN+rVV10 structures. Each layer's type of structure is assumed, and it may never have been made in that form. r²SCAN+rVV10's steps are 10% off measured ones in bilayers and 20% in thicker stacks, for BN and dichalcogenides. It puts MoS₂'s above those of WS₂, MoSe₂ and WSe₂, where the one study of all four puts it lowest. Barriers, binding energies and gaps weren't checked against measurements, and the one wall's width that was is 51% too large. "], "members": [{"member": "GaSe", "r²SCAN+rVV10": 15.2, "LDA": 21.0, "HSE06-D3(BJ)": 22.6}, {"member": "HfSe₂", "note": "In rev-vdW-DF2 with spin–orbit coupling and LDA a gap is under 0.15 eV, or closed. So small a gap is rough, since the k-mesh and the smearing can move it by a few hundredths of an eV or more. Its own record lists a doubt.", "r²SCAN+rVV10": 65.8, "LDA": 139.8, "HSE06-D3(BJ)": 49.1}, {"member": "PtSe₂", "r²SCAN+rVV10": 92.1, "LDA": 139.8, "HSE06-D3(BJ)": 79.2}, {"member": "SnSe₂", "r²SCAN+rVV10": 9.7, "HSE06-D3(BJ)": 0.1}, {"member": "SnS₂", "r²SCAN+rVV10": 37.4, "LDA": 77.3, "HSE06-D3(BJ)": 23.5}, {"member": "ZrSSe (Se–Zr–S from the bottom)", "r²SCAN+rVV10": 13.8, "LDA": 62.5, "HSE06-D3(BJ)": 0.9}, {"member": "ZrSSe (S–Zr–Se from the bottom)", "r²SCAN+rVV10": 77.9, "LDA": 160.2, "HSE06-D3(BJ)": 60.6}, {"member": "ZrSe₂", "note": "In rev-vdW-DF2 with spin–orbit coupling and LDA a gap is under 0.15 eV, or closed. So small a gap is rough, since the k-mesh and the smearing can move it by a few hundredths of an eV or more. Its own record lists a doubt.", "r²SCAN+rVV10": 63.4, "LDA": 138.7, "HSE06-D3(BJ)": 46.9}, {"member": "ZrS₂", "r²SCAN+rVV10": 38.5, "LDA": 101.2, "HSE06-D3(BJ)": 22.0}]}, {"quantity": "the barrier to sliding out of the lower hollow, in meV per cell"}, {"quantity": "the binding energy, in meV/Å²"}, {"quantity": "the spacing in the lower hollow, in Å", "methods_and_checks": ["Plane-wave PAW DFT in VASP, for free-standing layers with static nuclei, each in its method's own structure. Any values in HSE06 or the RPA are instead single points on the r²SCAN+rVV10 structures. Each layer's type of structure is assumed, and it may never have been made in that form. r²SCAN+rVV10's steps are 10% off measured ones in bilayers and 20% in thicker stacks, for BN and dichalcogenides. It puts MoS₂'s above those of WS₂, MoSe₂ and WSe₂, where the one study of all four puts it lowest. Barriers, binding energies and gaps weren't checked against measurements, and the one wall's width that was is 51% too large. "], "members": [{"member": "GaSe", "r²SCAN+rVV10": 3.124, "LDA": 2.886}, {"member": "HfSe₂", "note": "In rev-vdW-DF2 with spin–orbit coupling and LDA a gap is under 0.15 eV, or closed. So small a gap is rough, since the k-mesh and the smearing can move it by a few hundredths of an eV or more. Its own record lists a doubt.", "r²SCAN+rVV10": 3.13, "LDA": 2.917}, {"member": "PtSe₂", "r²SCAN+rVV10": 3.073, "LDA": 2.859}, {"member": "SnSe₂", "r²SCAN+rVV10": 3.086, "LDA": 2.83}, {"member": "SnS₂", "r²SCAN+rVV10": 3.021, "LDA": 2.775}, {"member": "ZrSSe (Se–Zr–S from the bottom)", "r²SCAN+rVV10": 3.07, "LDA": 2.863}, {"member": "ZrSSe (S–Zr–Se from the bottom)", "r²SCAN+rVV10": 3.118, "LDA": 2.899}, {"member": "ZrSe₂", "note": "In rev-vdW-DF2 with spin–orbit coupling and LDA a gap is under 0.15 eV, or closed. So small a gap is rough, since the k-mesh and the smearing can move it by a few hundredths of an eV or more. Its own record lists a doubt.", "r²SCAN+rVV10": 3.124, "LDA": 2.907}, {"member": "ZrS₂", "r²SCAN+rVV10": 3.067, "LDA": 2.854}], "agreement": {"margin": 0.005, "all methods": {"on_each_member's_sign": {"agree": 9, "disagree": 0}, "on_each_pair's_order": {"agree": 27, "disagree": 4, "too_close_to_tell": 5}}, "LDA against r²SCAN+rVV10": {"on_each_member's_sign": {"agree": 9, "disagree": 0}, "on_each_pair's_order": {"agree": 28, "disagree": 4, "too_close_to_tell": 4}, "mean_difference": -0.225, "mean_absolute_difference_as_percent_of_the_mean_size": 7.3, "mean_absolute_difference_in_changes_between_members_as_percent_of_their_mean_size": 46.1}}}, {"quantity": "the gap in the hollow that is lower in r²SCAN+rVV10, in eV", "methods_and_checks": ["Plane-wave PAW DFT in VASP, for free-standing layers with static nuclei, each in its method's own structure. Any values in HSE06 or the RPA are instead single points on the r²SCAN+rVV10 structures. Each layer's type of structure is assumed, and it may never have been made in that form. r²SCAN+rVV10's steps are 10% off measured ones in bilayers and 20% in thicker stacks, for BN and dichalcogenides. It puts MoS₂'s above those of WS₂, MoSe₂ and WSe₂, where the one study of all four puts it lowest. Barriers, binding energies and gaps weren't checked against measurements, and the one wall's width that was is 51% too large. "], "members": [{"member": "GaSe", "r²SCAN+rVV10": 0.85, "LDA": 0.519, "HSE06": 1.257}, {"member": "HfSe₂", "note": "In rev-vdW-DF2 with spin–orbit coupling and LDA a gap is under 0.15 eV, or closed. So small a gap is rough, since the k-mesh and the smearing can move it by a few hundredths of an eV or more. Its own record lists a doubt.", "r²SCAN+rVV10": 0.792, "LDA": 0.224, "HSE06": 1.151}, {"member": "PtSe₂", "r²SCAN+rVV10": 0.775, "LDA": 0.381, "HSE06": 1.095}, {"member": "SnSe₂", "r²SCAN+rVV10": 1.043, "LDA": 0.568, "HSE06": 1.414}, {"member": "SnS₂", "r²SCAN+rVV10": 0.877, "LDA": 0.39, "HSE06": 1.313}, {"member": "ZrSSe (Se–Zr–S from the bottom)", "r²SCAN+rVV10": 1.025, "LDA": 0.42, "HSE06": 1.426}, {"member": "ZrSSe (S–Zr–Se from the bottom)", "r²SCAN+rVV10": 0.965, "LDA": 0.36, "HSE06": 1.384}, {"member": "ZrSe₂", "note": "In rev-vdW-DF2 with spin–orbit coupling and LDA a gap is under 0.15 eV, or closed. So small a gap is rough, since the k-mesh and the smearing can move it by a few hundredths of an eV or more. Its own record lists a doubt.", "r²SCAN+rVV10": 0.73, "LDA": 0.145, "HSE06": 1.082}, {"member": "ZrS₂", "r²SCAN+rVV10": 0.883, "LDA": 0.274, "HSE06": 1.305}]}]}